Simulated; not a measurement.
{"material": "amorphous Si₆₇C₃₃ at 2.376 g/cm³", "family": "covalent amorphous films", "design": {"base": "Si", "second": "C", "second_percent": 33, "third": null, "third_percent": 0, "fourth": null, "fourth_percent": 0, "packing": 96}, "nominal_atomic_percent": {"C": 33.0, "Si": 67.0}, "method": "One cell of this glass, which learned potentials quenched from the melt and DFT then relaxed. One cell's values scatter about the glass's. Springs hindered gas molecules from forming while it was hot, and where there is Si they also hinder any O from bonding to C or H. The density is an input. So fast a quench leaves far more dangling bonds than a real film has, and the composition may really crystallise or unmix. VASP then calculated the cells in r²SCAN+rVV10 at one k-point, without spin. A cell counts as relaxed if no force is over 0.15 eV/Å. A learned potential proposes how the ions follow a strain or a field, and directions in which it slides are pinned. That can leave one cell's modulus a fifth too high. The moduli are Voigt's averages, an upper bound. Neighbours are counted within 0.4 Å of the sum of their covalent radii but not across four-membered rings, and their means are over the atoms other than hydrogen. The mean bond length averages each kind of bond's median, and leaves out bonds to hydrogen. The formation energy is from the elements' crystals and molecules, whose runs had their own cutoff and k-meshes, with no correction. The electrons' responses are plain r²SCAN's. The spectrum is of independent electrons on a finer mesh, with the empty bands raised by HSE06's shift. The index is at 633 nm, from ε∞ in a finite field, with that spectrum's dispersion. A defect's absorption can pull a cell's index below √ε∞.", "check_against_measurements": {"summary": "Against measurements on deposited films, at their measured densities, this method's mean error, and its root-mean-square error in a change, were: Young's modulus 15% high and 31% (9 cases, and 4 with no value); index 31% high and 76% (10 cases, and 7 with no value); dielectric constant κ 4% low and 23% (13 cases, and 1 with no value). Over amorphous materials of all sorts, they were 1% high and 2% for 50 bond lengths, and 1% high and 13% for 53 coordination numbers. The index did no better than predicting no change. No formation energy or thermal conductivity was compared.", "properties": {"Young's modulus": {"bar": "missed, with an error in a change of 31%, against a bar of 22% and 143% for predicting no change", "least_change_taken_as_resolved": "37%"}, "dielectric constant κ": {"bar": "missed, with an error in a change of 23%, against a bar of 15% and 40% for predicting no change", "least_change_taken_as_resolved": "27%"}, "mean bond length": {"bar": "missed, with an error in a change of 2.7% among films, against a bar of 2% and 22% for predicting no change", "least_change_taken_as_resolved": "4%"}, "mean coordination number": {"bar": "missed, with an error in a change of 13% (15% among films), against a bar of 10% and 69% for predicting no change", "least_change_taken_as_resolved": "17%"}}, "failed": {"refractive index": "an error in a change of 76%, against a bar of 3.5% and 18% for predicting no change"}}, "atoms_in_the_cell": {"C": 33, "Si": 67}, "density_g_per_cm3": 2.376, "youngs_modulus_gpa": 121.882, "mean_coordination": 3.84, "mean_bond_length_angstrom": 2.088, "formation_energy_ev_per_atom": 0.318, "pressure_gpa": -6.537, "bulk_modulus_gpa": 67.569, "shear_modulus_gpa": 50.811, "failures": [], "structure_from_the_learned_potential": {"cubic_cell_side_angstrom": 11.677, "positions_angstrom": {"C": [[7.506, 9.976, 8.506], [9.221, 9.409, 10.976], [5.927, 2.65, 9.668], [10.627, 10.588, 8.516], [9.729, 9.706, 5.646], [2.668, 10.816, 3.648], [3.522, 8.272, 9.047], [5.465, 0.588, 7.623], [9.433, 7.609, 8.057], [9.221, 11.402, 1.938], [8.598, 2.985, 11.203], [11.199, 3.898, 10.904], [8.534, 1.374, 8.492], [1.482, 3.054, 4.238], [11.077, 9.072, 2.892], [6.231, 7.001, 7.833], [10.514, 7.096, 5.112], [7.89, 5.442, 9.848], [10.662, 2.599, 2.123], [7.376, 11.581, 5.766], [2.322, 1.583, 1.787], [5.673, 1.858, 1.845], [8.491, 4.728, 6.968], [5.134, 9.498, 6.458], [0.336, 1.769, 8.675], [7.309, 0.133, 11.09], [10.491, 0.707, 11.039], [0.753, 10.713, 1.255], [1.999, 0.716, 6.223], [7.457, 8.426, 5.663], [0.687, 9.728, 5.685], [4.536, 5.254, 9.744], [0.013, 0.448, 3.905]], "Si": [[4.042, 4.071, 6.709], [10.89, 4.547, 2.53], [3.306, 3.792, 4.15], [0.453, 6.459, 5.86], [7.967, 6.211, 8.197], [1.98, 8.397, 5.773], [9.225, 7.995, 6.199], [9.098, 11.249, 0.028], [10.753, 0.998, 5.542], [3.524, 9.267, 7.392], [8.454, 1.386, 5.193], [7.38, 0.015, 7.7], [4.032, 1.967, 2.696], [5.661, 8.252, 5.027], [7.579, 1.77, 10.129], [5.772, 0.572, 0.509], [4.726, 6.84, 8.962], [6.591, 10.209, 10.167], [1.517, 7.975, 9.405], [2.239, 1.742, 11.534], [8.086, 10.055, 4.97], [4.233, 9.811, 10.123], [6.626, 8.782, 7.314], [7.458, 4.228, 0.546], [5.335, 9.562, 2.902], [9.576, 8.105, 2.291], [0.965, 8.878, 1.832], [4.478, 1.598, 10.525], [9.031, 1.555, 2.719], [7.546, 8.782, 0.092], [11.056, 8.869, 4.681], [4.31, 10.379, 0.827], [11.586, 5.248, 0.425], [2.39, 11.362, 1.878], [5.642, 6.071, 6.142], [5.467, 11.35, 5.988], [9.244, 9.354, 9.031], [10.206, 4.476, 7.773], [11.582, 2.702, 7.092], [7.728, 5.024, 5.177], [4.339, 11.583, 3.944], [1.868, 2.494, 5.934], [7.08, 2.869, 2.417], [2.856, 8.951, 3.486], [8.185, 6.398, 11.455], [1.403, 11.274, 4.902], [9.429, 4.205, 9.997], [0.727, 7.389, 11.618], [10.058, 7.839, 11.675], [1.008, 3.099, 9.957], [11.01, 10.933, 2.537], [0.712, 1.934, 2.945], [7.981, 9.931, 2.474], [10.374, 0.761, 9.118], [7.974, 2.814, 7.106], [3.004, 4.654, 8.878], [6.11, 4.432, 10.264], [10.947, 10.614, 6.651], [1.738, 0.457, 8.026], [10.305, 2.454, 0.179], [9.506, 6.189, 3.793], [0.717, 10.296, 9.207], [3.986, 0.096, 8.761], [1.096, 4.87, 4.061], [11.254, 6.691, 8.114], [5.685, 2.473, 7.764], [0.581, 11.556, 11.26]]}}, "structure_relaxed_by_dft": {"cubic_cell_side_angstrom": 11.677, "positions_angstrom": {"C": [[7.495, 9.993, 8.518], [9.243, 9.421, 10.977], [5.938, 2.688, 9.665], [10.622, 10.578, 8.511], [9.711, 9.751, 5.576], [2.623, 10.808, 3.663], [3.578, 8.332, 9.003], [5.433, 0.617, 7.629], [9.408, 7.617, 8.024], [9.289, 11.378, 1.95], [8.59, 2.995, 11.238], [11.23, 3.89, 10.926], [8.543, 1.391, 8.492], [1.466, 3.057, 4.253], [11.143, 9.045, 2.877], [6.272, 7.029, 7.829], [10.497, 7.113, 5.109], [7.896, 5.469, 9.861], [10.669, 2.601, 2.133], [7.336, 11.594, 5.76], [2.304, 1.596, 1.798], [5.682, 1.881, 1.866], [8.501, 4.723, 6.967], [5.117, 9.513, 6.414], [0.338, 1.748, 8.682], [7.343, 0.15, 11.104], [10.525, 0.712, 11.04], [0.781, 10.699, 1.232], [2.003, 0.693, 6.253], [7.447, 8.457, 5.653], [0.68, 9.713, 5.721], [4.525, 5.322, 9.772], [0.009, 0.437, 3.922]], "Si": [[4.029, 4.125, 6.767], [10.855, 4.534, 2.545], [3.29, 3.795, 4.171], [0.412, 6.434, 5.87], [7.98, 6.223, 8.191], [1.921, 8.305, 5.655], [9.213, 8.029, 6.172], [9.143, 11.258, 0.039], [10.726, 0.988, 5.541], [3.6, 8.824, 7.183], [8.437, 1.402, 5.18], [7.357, 0.033, 7.708], [4.026, 1.954, 2.709], [5.699, 8.208, 4.985], [7.586, 1.785, 10.135], [5.807, 0.581, 0.535], [4.799, 6.872, 8.972], [6.594, 10.228, 10.197], [1.575, 7.794, 9.337], [2.252, 1.761, 11.536], [8.046, 10.082, 4.945], [4.246, 9.915, 10.044], [6.63, 8.816, 7.308], [7.434, 4.235, 0.568], [5.099, 9.395, 2.934], [9.614, 8.09, 2.318], [1.0, 8.861, 1.801], [4.517, 1.67, 10.607], [9.057, 1.531, 2.727], [7.553, 8.821, 0.139], [11.053, 8.876, 4.666], [4.34, 10.399, 0.801], [11.542, 5.265, 0.416], [2.386, 11.371, 1.888], [5.642, 6.052, 6.138], [5.424, 11.388, 5.982], [9.24, 9.361, 9.02], [10.207, 4.451, 7.809], [11.585, 2.674, 7.099], [7.72, 4.977, 5.159], [4.32, 11.537, 3.94], [1.86, 2.465, 5.935], [7.123, 2.833, 2.436], [2.802, 8.929, 3.459], [8.198, 6.416, 11.486], [1.388, 11.269, 4.923], [9.399, 4.213, 10.021], [0.733, 7.388, 11.588], [10.057, 7.86, 0.013], [1.041, 3.121, 9.928], [11.056, 10.912, 2.536], [0.714, 1.925, 2.95], [8.077, 9.901, 2.465], [10.379, 0.753, 9.122], [7.973, 2.808, 7.106], [2.861, 4.922, 8.922], [6.101, 4.464, 10.269], [10.924, 10.604, 6.648], [1.763, 0.445, 8.068], [10.31, 2.45, 0.184], [9.49, 6.178, 3.804], [0.737, 10.223, 9.185], [3.996, 0.268, 8.868], [1.078, 4.863, 4.088], [11.182, 6.669, 8.114], [5.687, 2.516, 7.752], [0.626, 11.54, 11.227]]}}, "run_times": ["melt and quenches on learned NEPs in LAMMPS, and an anneal on PET-MAD-S 1.6, 6 runs (100 atoms): 2,255 to 2,467 s each on 4 vCPUs (Intel Xeon).", "r²SCAN+rVV10 relaxation in VASP, 6 runs (100 atoms): 475 to 924 s each on 16 vCPUs (AMD EPYC, Intel Xeon).", "r²SCAN response to a field in VASP, with no result: 48 s on 16 vCPUs (Intel Xeon).", "r²SCAN+rVV10 elastic constants in VASP, 6 runs (100 atoms): 916 to 1,349 s each on 16 vCPUs (AMD EPYC, Intel Xeon).", "HSE06 levels in VASP, 4 runs (100 atoms): 89 to 227 s each on 16 vCPUs (AMD EPYC, Intel Xeon).", "r²SCAN optical spectrum in VASP, 4 runs (100 atoms): 288 to 1,247 s each on 16 vCPUs (AMD EPYC, Intel Xeon).", "r²SCAN response to a field in VASP, 3 runs (100 atoms): 2,238 to 2,607 s each on 16 vCPUs (AMD EPYC, Intel Xeon).", "r²SCAN+rVV10 force constants in VASP, 3 runs (100 atoms): 478 to 778 s each on 16 vCPUs (AMD EPYC)."]}